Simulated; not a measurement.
{"title": "A matched pair for the selective deposition of Ru: Ru(tmm)(CO)₃, with BuPO₃H₂ as the inhibitor, on Ru(0001) and on TiO₂", "precursor": "Ru(tmm)(CO)₃ [tricarbonyl(trimethylenemethane)ruthenium]", "inhibitor": "BuPO₃H₂ [butylphosphonic acid]", "co-reactant": "H₂ [hydrogen]", "series": ["Selective deposition: Ru(tmm)(CO)₃ [tricarbonyl(trimethylenemethane)ruthenium], after each inhibitor, on two surfaces. The first is bare Ru(0001), and the second is amorphous TiO₂ with 4.1 OH per nm²", "Selective deposition: Ru(tmm)(CO)₃ [tricarbonyl(trimethylenemethane)ruthenium], after BuPO₃H₂ [butylphosphonic acid], on two surfaces. The first is bare Ru(0001), and the second is each member in turn"], "method": "Plane-wave PAW DFT, on periodic slabs. Learned potentials quenched any glass and proposed the poses and paths, and r²SCAN+rVV10 refined the lowest, so it gives the structures, bond lengths and charges. The other functionals' energies are single points on those structures, with hybrids only where the slab has a gap. A lower pose or path may exist, and only a few sorts of first reaction were searched. On a layer those were up to three sorts at what is left of the surface, and one attack on the inhibitor.", "known_errors": "Such calculations failed our test of whether they predict a measured selectivity. A kinetic rule, which we fixed beforehand, turned their energies into a call of growth on one surface, on the other, or with no selectivity. It was right for 22 of 50 published cases (44%), where always saying “no selectivity” is right for 25. Of the 25 selective cases it got 6 and had 3 backwards, and it called 9 of the other 25 selective. Where all the functionals agreed it was right for 19 of 38. On 24 further cases it got 11, as does that same guess. This tests the slabs, the energies and that rule together, and says nothing of any one energy's accuracy. The simpler comparisons of rates that are given here weren't tested themselves, and neither they nor the methods' agreement should be read as a forecast of whether or where a film grows. Each surface is one small, ideal patch, which is taken to stay as it is. A rate is that of the most reactive site that was found, however scarce, so a face with few such sites can seem as reactive as one with many. Steps, grain boundaries, dirt, later reactions, the precursor's decomposition in the gas and the growth of nuclei are left out, so a ratio of first steps' rates isn't a film's selectivity. This method's transition states missed our check against measurements: r²SCAN+rVV10 put 18 of 19, mostly of small molecules on silicon and metals, lower against the gas than experiments do, and was off by 0.38 eV on average (76% of their mean size, or 3.7 decades in a rate at 250 °C), and rev-vdW-DF2 by 0.30 eV (59%). A second check judged r²SCAN+rVV10's mean errors by pass marks that we fixed beforehand. Its measurements are mostly of small molecules, and its desorptions mostly of weakly bound ones, near 200 K. The 55 free-energy barriers to desorption from metals were 22% off, mostly too high, which passes, but is no better than guessing one value for all (rev-vdW-DF2 was 30% off, mostly too low, and misses). Without Au and Ag r²SCAN+rVV10's error is 32%, which would miss. The 31 on bare oxides and graphite were 18% off, which passes (rev-vdW-DF2 was 29% off, and misses). The 20 prefactors of desorption were 1.5 decades off, mostly too high, which only just passes, but is no better than guessing one value for all. The 16 free-energy barriers to a first reaction on metals were 26% off, mostly too low, which misses (rev-vdW-DF2 was 26% off, mostly too low, and misses). The 14 free-energy barriers to a layer's decomposition on metals were 51% off, mostly too high, which misses, and is no better than guessing one value for all (rev-vdW-DF2 was 50% off, and misses). The worst was four times too high, in a perfect layer that left its fragments no free site, and 3 more layers gave no value. The 10 chances that a precursor reacts at a collision were 4.2 decades off, too high in 8, which misses, and is no better than guessing one value for all (rev-vdW-DF2 was 4.0 decades off, too high in 8, and misses). About half of those references are our estimates from the dose that saturates a face, whereas the calculation is for its best site. The 12 chances that H₂ or CH₄ reacts at a collision with a metal were 1.6 decades off, too high in 12, which passes (rev-vdW-DF2 was 1.0 decades off, too high in 10, and passes). The 43 full layers' densities were 27% off, which misses. On metals the outcome was right for 42 of 43 molecules that react on heating, and 18 of 27 that leave whole, which misses. Another 5 of its slowest cases hadn't ended. No rate was checked for a precursor of Mo, Ru or Hf, on a native oxide, or for any precursor on a layer.", "definitions": "Energies are electronic ones, in eV, with no zero-point term. A binding energy, a top and a reaction energy count from the surface and the molecule apart, and are negative where they lie lower. A reaction's top is its highest saddle, or what stands in for one, and its products may lie higher still. Its barrier is that top above the whole molecule's bound state, as it's given. No barrier was searched between that state and the gas or a path's start, so the desorption barrier is taken as the binding's size. A reaction's values are those of the site where its path was followed, and its product may lie lower at another. A table of the fastest reaction's rates takes each method's own fastest at each temperature. But on a layer each reaction's way in from the gas was followed too, and gives the top where it's the harder step. A layer's loss counts from the intact layer, with any co-reactant apart. It's that of one of the better-held molecules, so a weaker one may go sooner, and the last ones later. A method that has no value for it is given r²SCAN+rVV10's in the fates. Those and the uptakes are a freshly dosed layer's, before any co-reactant. A star marks what is bound to the surface, and ·H a molecule or ligand that has taken up a hydrogen.", "rates": {"about": "Rates are by transition-state theory, from each named method's energies on r²SCAN+rVV10's structures, with a value for each temperature. The spread is the range of the methods' logarithms. rev-vdW-DF2 and optB88-vdW are close kin, so their agreement shows little. Gases are ideal, with their translation, rigid rotation, symmetry number and spin. Calculated vibrations are r²SCAN+rVV10's harmonic ones, of the whole molecule and of the surface's light atoms that it engages. A small imaginary one counts as real, and any under 50 cm⁻¹ is raised to that. Estimated vibrations come from a rule of ours, which turns a gas's rigid motions into soft vibrations and is fitted to calculated ones, so their prefactors are only typical ones. On 919 calculated states, most of them outside that fit, it misses the free energy's thermal part by 12% on average (about 13-fold in a rate at 280 °C), and by far more with bulky ligands, so it's shifted to match a like calculated state where there is one. For a bulky precursor that is bonded or reacting on an insulator's layer, that shift instead comes from fits of ours to how tightly its structure is held, made on about 4,000 calculated states. With each face left out in turn, they miss those states' thermal part by 5% on average (about threefold in a rate at 250 °C). They're less sure in the most crowded states, and at a top that is no saddle. On a conductor's layer the same fits are used, and are less sure, since they were made on insulators. They're corrected there by half of their mean miss on the clean face, for that precursor or else for others. Every site is taken to cover 0.2 nm², to match the calculated one, to ignore its neighbours and to trap each molecule that strikes it while it's empty. Desorption follows from that by detailed balance. “At once” marks a constant over kT/h, about 10¹³ s⁻¹, where this theory fails and no spread is given. A reaction's rate is how fast an unreacted site is converted for good, if that were its only reaction. A product can fall back until its by-product leaves, or until a further step uses it up, which is assumed to take a second. Only the time that a site spends unreacted is counted, so a rate can exceed that step's. A layer's group that leaves as a molecule counts as lost only once it's in the gas. An H atom that splits off an arriving molecule on a metal is assumed not to return. The rate includes the wait for a molecule, so it can't exceed the collisions, and methods that all reach that limit may still differ on the barrier. Tunnelling, other conformers and a weakly bound molecule's free gliding are left out, so the spread isn't the whole error. These are single steps on an ideal face, and not rates of growth.", "celsius": [150, 250, 350], "pressures_Pa": {"precursor": 10, "inhibitor": 100, "co-reactant": 100}}, "surfaces": {"Ru(0001)": {"is": "bare Ru(0001)", "work_function_eV": {"r²SCAN+rVV10": 5.15}}, "TiO₂": {"is": "amorphous TiO₂ with 4.1 OH per nm²", "note": "This is one patch of 1.5 nm² of one glass, whose sites differ from each other and from other patches'. It has a hollow about 5 Å deep.", "slab's_band_edges_from_the_vacuum_eV": {"r²SCAN+rVV10": {"highest_filled": -7.81, "lowest_empty": -4.6}, "HSE06-D3(BJ)": {"highest_filled": -8.55, "lowest_empty": -4.15}}}}, "precursor_on_the_clean_surfaces": {"Ru(0001)": {"cell": "1.01 nm², 64 atoms before the gas, 3×3 k-points and 540 eV", "doubts": ["Some of these results are doubtful; see the notes after them."], "whole_molecule": {"held_by": "10 bonds between its C and the face's Ru, 3 bonds between its Ru and the face's Ru and 1 bond between its O and the face's Ru", "shortest_distances_Å": {"its C to the face's Ru": 2.0, "its Ru to the face's Ru": 2.66, "its O to the face's Ru": 2.19}, "its_most_stretched_bond": "Ru–C, by 61%", "bader_charge_of_the_bound_molecule_e": -1.39, "binding_energy_eV": {"r²SCAN+rVV10": -4.17, "rev-vdW-DF2": -3.54, "optB88-vdW": -3.2, "spread": "0.97 eV (23%)"}, "vibrations": "calculated", "desorption": {"log10_prefactor_per_second_at_250_C": 18.9, "log10_rate_constant_per_second": {"r²SCAN+rVV10": [-32.3, -22.5, -15.8], "rev-vdW-DF2": [-24.7, -16.3, -10.7], "optB88-vdW": [-20.7, -13.1, -8.0], "spread": [11.6, 9.4, 7.8]}}}, "fastest_reaction_by_r²SCAN+rVV10_at_250_C": {"equation": "Ru(tmm)(CO)₃ → C₇H₅O₃Ru* + H*, by C–H scission", "doubts": ["Its top is the highest structure on the lowest way through all that DFT's search calculated, and may be no true saddle.", "Some of these results are doubtful; see the notes after them."], "sort": "scission of one of its C–H bonds", "lengths_at_its_top_Å": {"C–H, parting": 1.57}, "bader_charge_of_the_gas's_atoms_at_its_end_e": -1.74, "reaction_energy_eV": {"r²SCAN+rVV10": -4.55, "rev-vdW-DF2": -3.88, "optB88-vdW": -3.49, "spread": "1.06 eV (23%)"}, "vibrations": "calculated", "log10_prefactor_per_second_at_250_C": 13.1, "notes_on_the_results": {"doubts": ["An approximate top stands in for its transition state, so its rate is rough."]}}, "other_reactions": [{"equation": "Ru(tmm)(CO)₃ → Ru(tmm)(CO)₂* + CO*", "doubts": ["Some of these results are doubtful; see the notes after them."], "r²SCAN+rVV10": {"reaction_energy_eV": -4.26}, "notes_on_the_results": {"doubts": ["At 250 °C its product mostly falls back.", "Its top has no imaginary vibration among the atoms that were moved, so it's very flat, or needs more of the face to move.", "Its reaction energy is that of a lower form of the product, to which no way was calculated."]}}], "notes_on_the_results": {"doubts": ["The bound molecule has a bond far longer than in the gas (Ru–C, by 61%), so it's only loosely called whole. Its binding, and the barriers that count from it, are those of a molecule that has already opened or partly come apart."]}}, "TiO₂": {"cell": "1.46 nm², 117 atoms before the gas, 1×1 k-points and 540 eV", "whole_molecule": {"held_by": "1 hydrogen bond between its O and the face's H", "shortest_distances_Å": {"its O to the face's H": 2.29}, "bader_charge_of_the_bound_molecule_e": 0.0, "binding_energy_eV": {"r²SCAN+rVV10": -0.84, "rev-vdW-DF2": -0.67, "optB88-vdW": -0.98, "HSE06-D3(BJ)": -1.03, "ωB97M-V": -0.87, "spread": "0.36 eV (43%)"}, "vibrations": "calculated", "desorption": {"log10_prefactor_per_second_at_250_C": 17.2, "log10_rate_constant_per_second": {"r²SCAN+rVV10": [8.5, 10.2, 11.3], "rev-vdW-DF2": [10.5, 11.8, 12.6], "optB88-vdW": [6.8, 8.8, 10.1], "HSE06-D3(BJ)": [6.3, 8.4, 9.8], "ωB97M-V": [8.1, 9.9, 11.0], "spread": [4.2, 3.4, 2.8]}}}, "fastest_reaction_by_r²SCAN+rVV10_at_250_C": {"equation": "O–H* + Ru(tmm)(CO)₃ → O–Ru(CO)₃(tmm·H)*", "doubts": ["Some of these results are doubtful; see the notes after them."], "sort": "addition of the face's O–H to its tmm ligand and its Ru", "lengths_at_its_top_Å": {"O–H, parting": 0.98, "H–C, forming": 2.0, "Ru–O, forming": 2.68}, "bader_charge_of_the_gas's_atoms_at_its_end_e": 0.75, "reaction_energy_eV": {"r²SCAN+rVV10": -1.5, "rev-vdW-DF2": -1.31, "optB88-vdW": -1.67, "HSE06-D3(BJ)": -1.63, "spread": "0.36 eV (24%)"}, "vibrations": "calculated", "log10_prefactor_per_second_at_250_C": 12.4, "notes_on_the_results": {"doubts": ["Its reaction energy is that of a lower form of the product, to which no way was calculated."]}}, "other_reactions": [{"equation": "Ru(tmm)(CO)₃ → Ru(tmm)(CO)₂* + CO", "doubts": ["Some of these results are doubtful; see the notes after them."], "r²SCAN+rVV10": {"reaction_energy_with_the_by_product_in_the_gas_eV": 0.86, "the_same_with_the_product_settled_to_a_lower_form_which_the_rates_do_not_use_eV": 0.73}, "notes_on_the_results": {"doubts": ["Another proposed path, which might be lower, came to nothing in DFT."]}}]}}, "inhibitor_on_the_clean_surfaces": {"Ru(0001)": {"cell": "1.01 nm², 64 atoms before the gas, 3×3 k-points and 540 eV", "whole_molecule": {"held_by": "1 bond between its O and the face's Ru", "shortest_distances_Å": {"its O to the face's Ru": 2.14}, "bader_charge_of_the_bound_molecule_e": -0.06, "binding_energy_eV": {"r²SCAN+rVV10": -1.78, "rev-vdW-DF2": -1.46, "optB88-vdW": -1.57, "spread": "0.32 eV (18%)"}, "vibrations": "calculated", "desorption": {"log10_prefactor_per_second_at_250_C": 18.9, "log10_rate_constant_per_second": {"r²SCAN+rVV10": [-2.1, 2.0, 4.7], "rev-vdW-DF2": [1.8, 5.1, 7.3], "optB88-vdW": [0.4, 4.0, 6.4], "spread": [3.9, 3.1, 2.6]}}}, "fastest_reaction_by_r²SCAN+rVV10_at_250_C": {"equation": "BuPO₃H₂ → O₂P(OH)Bu* + H*, by O–H scission", "sort": "scission of its O–H bond", "lengths_at_its_top_Å": {"O–H, parting": 1.25}, "bader_charge_of_the_gas's_atoms_at_its_end_e": -0.94, "reaction_energy_eV": {"r²SCAN+rVV10": -2.9, "rev-vdW-DF2": -2.42, "optB88-vdW": -2.52, "spread": "0.48 eV (17%)"}, "vibrations": "calculated", "log10_prefactor_per_second_at_250_C": 12.6}, "other_reactions": [{"equation": "BuPO₃H₂ → C₄H₁₀O₃P* + H*, by C–H scission", "doubts": ["Some of these results are doubtful; see the notes after them."], "r²SCAN+rVV10": {"reaction_energy_eV": -2.25}, "notes_on_the_results": {"doubts": ["On its path the molecule comes near its periodic image, so the values include that contact.", "Its reaction energy is that of a lower form of the product, to which no way was calculated."]}}]}, "TiO₂": {"cell": "1.46 nm², 117 atoms before the gas, 1×1 k-points and 540 eV", "whole_molecule": {"held_by": "1 bond between its O and the face's Ti and 2 hydrogen bonds between its H and the face's O", "shortest_distances_Å": {"its O to the face's Ti": 2.06, "its H to the face's O": 1.65}, "its_most_stretched_bond": "O–H, by 4%", "bader_charge_of_the_bound_molecule_e": 0.05, "binding_energy_eV": {"r²SCAN+rVV10": -2.2, "rev-vdW-DF2": -1.96, "optB88-vdW": -2.23, "HSE06-D3(BJ)": -2.33, "ωB97M-V": -2.18, "spread": "0.37 eV (17%)"}, "vibrations": "calculated", "desorption": {"log10_prefactor_per_second_at_250_C": 21.1, "log10_rate_constant_per_second": {"r²SCAN+rVV10": [-4.1, 0.7, 4.0], "rev-vdW-DF2": [-1.3, 3.0, 5.9], "optB88-vdW": [-4.6, 0.4, 3.7], "HSE06-D3(BJ)": [-5.7, -0.5, 2.9], "ωB97M-V": [-3.9, 0.9, 4.1], "spread": [4.4, 3.5, 3.0]}}}, "fastest_reaction_by_r²SCAN+rVV10_at_250_C": {"equation": "OH* + BuPO₃H₂ → O₂P(OH)Bu* + H₂O (one of its paths)", "doubts": ["Some of these results are doubtful; see the notes after them."], "sort": "condensation of its O–H with the face's O–H group", "reaction_energy_with_the_by_product_in_the_gas_eV": {"r²SCAN+rVV10": -1.49, "rev-vdW-DF2": -1.26, "optB88-vdW": -1.37, "HSE06-D3(BJ)": -1.53, "ωB97M-V": -1.49, "spread": "0.27 eV (18%)"}, "desorption_barrier_of_the_by_product_eV": {"r²SCAN+rVV10": 0.3, "rev-vdW-DF2": 0.27, "optB88-vdW": 0.27, "HSE06-D3(BJ)": 0.22, "ωB97M-V": 0.21, "spread": "0.09 eV (30%)"}, "vibrations": "calculated and estimated", "notes_on_the_results": {"doubts": ["No barrier was found on the path to its product, so its rate is an upper limit.", "Bonds other than its own changed too, and the energies include that."]}}, "other_reactions": [{"equation": "BuPO₃H₂ → O₂P(OH)Bu* + H*, by O–H scission", "r²SCAN+rVV10": {"reaction_energy_eV": -2.41}, "notes_on_the_results": {"doubts": ["At 250 °C its product mostly falls back."]}}, {"equation": "OH* + BuPO₃H₂ → O₂P(OH)Bu* + H₂O (one of its paths)", "r²SCAN+rVV10": {"reaction_energy_with_the_by_product_in_the_gas_eV": -1.29}}]}}, "inhibitor_layers": {"Ru(0001)": {"form": "a layer of PC₄H₁₀O₃ from BuPO₃H₂, held by O–Ru bonds (BuPO₃H₂ → PC₄H₁₀O₃* + ½ H₂)", "molecules_in_the_cell": 9, "molecules_per_nm2": 5.7, "height_Å": 8.9, "bonds_to_the_face": {"O–Ru": {"for_each_molecule": 2.3, "mean_Å": 2.16}}, "share_of_the_face_hidden_from_above": 1.0, "widest_opening_from_above_Å": 0.0, "widest_opening_with_one_missing_Å": 2.2, "energy_of_adding_the_first_eV": {"r²SCAN+rVV10": -2.27, "rev-vdW-DF2": -1.89, "optB88-vdW": -2.03, "spread": "0.38 eV (17%)"}, "loss_by_heat": {"equation": "2 PC₄H₁₀O₃* → P₂C₈H₁₈O₅* + H₂O*", "doubts": ["An acid's layer on a metal may also decompose by C–H scission, which wasn't searched, and so may go far sooner than this.", "Some of these results are doubtful; see the notes after them."], "vibrations": "calculated and estimated", "notes_on_the_results": {"doubts": ["By r²SCAN+rVV10 at 250 °C its product mostly falls back, so its rate of crossing is an upper limit on its decomposing by this path.", "Bonds other than its own changed too, and the energies include that.", "In 2 PC₄H₁₀O₃* → P₂C₈H₁₈O₅* + H₂O* nothing was followed to the gas. Its products lie where the path ended, which may be far above their lowest places. So the molecule may decompose nearly as fast as it crosses that top."]}}}, "TiO₂": {"form": "a layer of PC₄H₁₀O₃ from BuPO₃H₂, held by O–Ti bonds, in place of some of the face's OH (BuPO₃H₂ + OH* → PC₄H₁₀O₃* + H₂O)", "molecules_in_the_cell": 5, "molecules_per_nm2": 3.4, "height_Å": 4.4, "bonds_to_the_face": {"O–Ti": {"for_each_molecule": 2.0, "mean_Å": 2.09}}, "hydrogen_bonds": {"its O–H to the face's O": {"for_each_molecule": 0.2, "mean_Å": 2.18}}, "share_of_the_face_hidden_from_above": 0.94, "widest_opening_from_above_Å": 1.8, "widest_opening_with_one_missing_Å": 2.3, "face's_protons_left_in_the_cell": {"O–H": 1}, "energy_of_adding_the_first_eV": {"r²SCAN+rVV10": -1.54, "rev-vdW-DF2": -1.34, "optB88-vdW": -1.51, "HSE06-D3(BJ)": -1.65, "ωB97M-V": -1.59, "spread": "0.31 eV (20%)"}, "loss_by_heat": {"equation": "BuPO₃H₂* → BuPO₃H₂", "doubts": ["Its energy is taken to rise all the way to its products, with no transition state.", "Some of these results are doubtful; see the notes after them."], "reaction_energy_with_the_by_product_in_the_gas_eV": {"r²SCAN+rVV10": 2.79, "rev-vdW-DF2": 2.52, "optB88-vdW": 2.93, "HSE06-D3(BJ)": 2.86, "ωB97M-V": 2.85, "spread": "0.41 eV (15%)"}, "vibrations": "calculated", "notes_on_the_results": {"doubts": ["No sound path was joined for this desorption, so a barrier above its products isn't ruled out.", "The layer is crowded, in that its weakest molecule gains 0.8 eV less than a lone one in r²SCAN+rVV10. Any one molecule's loss can relieve that, so a fast loss may only thin the layer."]}}, "loss_by_H₂": {"equation": "C₄H₁₀O₃P* + H₂ → BuPO₃H₂ + H*", "doubts": ["Some of these results are doubtful; see the notes after them."], "reaction_energy_with_the_by_product_in_the_gas_eV": {"r²SCAN+rVV10": 3.42, "rev-vdW-DF2": 3.17, "optB88-vdW": 3.52, "HSE06-D3(BJ)": 3.33, "ωB97M-V": 3.26, "spread": "0.35 eV (10%)"}, "vibrations": "calculated", "log10_rate_per_molecule_per_second": {"r²SCAN+rVV10": [-29.7, -21.8, -16.5], "rev-vdW-DF2": [-26.8, -19.5, -14.5], "optB88-vdW": [-31.0, -22.8, -17.4], "HSE06-D3(BJ)": [-28.7, -21.0, -15.8], "ωB97M-V": [-27.8, -20.3, -15.2], "spread": [4.2, 3.3, 2.9]}, "notes_on_the_results": {"doubts": ["Its energy rises all the way to its products, with no transition state.", "Another proposed path, which might be lower, came to nothing in DFT.", "The layer is crowded, in that its weakest molecule gains 0.8 eV less than a lone one in r²SCAN+rVV10. Any one molecule's loss can relieve that, so a fast loss may only thin the layer."]}}}}, "precursor_on_a_full_layer": {"Ru(0001)": {"cell": "1.57 nm², with 262 atoms in the slab and its layer, 2×2 k-points and a cutoff of 540 eV", "whole_molecule": {"held_by": "no bond or hydrogen bond, going by distances", "shortest_distances_Å": {"its O to an inhibitor's H": 2.52}, "height_of_its_Ru_above_the_undisturbed_layer's_highest_heavy_atom_Å": 2.5, "bader_charge_of_the_bound_molecule_e": -0.01, "binding_energy_eV": {"r²SCAN+rVV10": -0.4, "rev-vdW-DF2": -0.33, "optB88-vdW": -0.53, "spread": "0.20 eV (50%)"}, "vibrations": "estimated", "desorption": {"log10_rate_constant_per_second": {"r²SCAN+rVV10": [12.8, "at once", "at once"], "rev-vdW-DF2": ["at once", "at once", "at once"], "optB88-vdW": [11.3, 12.5, "at once"]}}}, "notes_on_the_results": {"doubts": ["The search met a form of the layer that lies 0.36 eV below the one that it was given, and its energies count from that."]}}, "TiO₂": {"cell": "1.46 nm², with 197 atoms in the slab and its layer, 1×1 k-points and a cutoff of 540 eV", "whole_molecule": {"held_by": "no bond or hydrogen bond, going by distances", "shortest_distances_Å": {"its O to an inhibitor's H": 2.32}, "height_of_its_Ru_above_the_undisturbed_layer's_highest_heavy_atom_Å": -0.1, "bader_charge_of_the_bound_molecule_e": 0.0, "binding_energy_eV": {"r²SCAN+rVV10": -0.73, "rev-vdW-DF2": -0.65, "optB88-vdW": -0.95, "HSE06-D3(BJ)": -0.76, "ωB97M-V": -0.79, "spread": "0.30 eV (41%)"}, "vibrations": "estimated", "desorption": {"log10_prefactor_per_second_at_250_C": 17.6, "log10_rate_constant_per_second": {"r²SCAN+rVV10": [10.2, 11.6, 12.6], "rev-vdW-DF2": [11.2, 12.4, "at once"], "optB88-vdW": [7.6, 9.5, 10.8], "HSE06-D3(BJ)": [9.9, 11.4, 12.3], "ωB97M-V": [9.4, 11.0, 12.0], "spread": [3.6, 2.9, null]}}}, "other_reactions": [{"equation": "Ru(tmm)(CO)₃ → Ru(tmm)(CO)₂* + CO", "doubts": ["Some of these results are doubtful; see the notes after them."], "r²SCAN+rVV10": {"reaction_energy_with_the_by_product_in_the_gas_eV": 1.39}, "notes_on_the_results": {"doubts": ["Other bonds changed too, or an inhibitor was pushed up, and the energies include that."]}}]}}, "precursor_on_a_layer_with_one_molecule_missing": {"Ru(0001)": {"cell": "1.57 nm², with 244 atoms in the slab and its layer, 2×2 k-points and a cutoff of 540 eV", "whole_molecule": {"held_by": "no bond or hydrogen bond, going by distances", "shortest_distances_Å": {"its C to an inhibitor's H": 2.7}, "height_of_its_Ru_above_the_undisturbed_layer's_highest_heavy_atom_Å": 1.3, "bader_charge_of_the_bound_molecule_e": -0.01, "binding_energy_eV": {"r²SCAN+rVV10": -0.49, "rev-vdW-DF2": -0.36, "optB88-vdW": -0.61, "spread": "0.25 eV (51%)"}, "vibrations": "estimated", "desorption": {"log10_rate_constant_per_second": {"r²SCAN+rVV10": ["at once", "at once", "at once"], "rev-vdW-DF2": ["at once", "at once", "at once"], "optB88-vdW": [11.6, 12.7, "at once"]}}}, "notes_on_the_results": {"doubts": ["The search met a form of the layer that lies 0.59 eV below the one that it was given, and its energies count from that."]}}}, "comparison": {"about": "These are calculated steps on ideal slabs, and no forecast of whether or where a film grows, even where the methods agree. A rule that we built on such steps called 22 of 50 published cases of selective deposition rightly (44%), where always saying “no selectivity” gets 25. What follows comes from the same states as the rates above. The precursor's uptake is how often an empty site gains it for at least a second. Where the bound molecule stays that long, every collision is assumed to count, less any that a calculated saddle before that state turns back. Otherwise it's the collisions times the chance of its likeliest reaction that leaves its central atom there. It has a range where a product can fall back or carry that atom off, or where the whole molecule, if it ignored its neighbours, would fill most sites but leaves within a second, as the further step that uses that state up takes a second or no time. Where r²SCAN+rVV10 has a by-product leave within that second, its calculated exit is the further step, and gives no range. By our own criterion the inhibitor stays where a lone molecule takes the layer's form within 100 s at 100 Pa, and then can't return to the gas within a second. A form that loses an H to a metal, or an acidic one to a bare metallic nitride's N or a metal's adsorbed O (whose hop to the metal is assumed), stays instead unless it's over 0.2 eV uphill in free energy, with that H adsorbed or gone as H₂ at 0.1 Pa, and always where we lack the H's energy. The layer is then taken to be complete, unless heat removes one of its molecules, or takes one over the top of a scission on a metal (other than a β hydrogen's), within a second, which may only thin it, and the precursor then has no rate. Nor has it where a form that wouldn't last crosses such a top, or loses one of two fragments other than H, sooner than it returns to the gas. Otherwise, where no form stays the surface is taken to be clean, though a few molecules may still break there, and where only another form does, whose layer wasn't calculated, the precursor has no rate. A layer is full by our own cut-off on what a further molecule gains, and a missing molecule's site is as it was before the inhibitor came. Further bonds, cross-links and reactions of a molecule's leftover ligands are left out, and only a few sorts of loss were searched. A form that has given off a by-product is assumed not to return, though on a hydroxylated oxide it might, by taking a neighbouring OH's proton.", "the_inhibitor's_fate": {"Ru(0001)": {"note": "These leave out a possible way of decomposing, which wasn't searched.", "rev-vdW-DF2": ["stays", "stays", "thins or decomposes"], "optB88-vdW": ["stays", "stays", "thins or decomposes"]}, "TiO₂": {"r²SCAN+rVV10": ["stays", "stays", "stays"], "rev-vdW-DF2": ["stays", "stays", "thins or decomposes"], "optB88-vdW": ["stays", "stays", "stays"], "HSE06-D3(BJ)": ["stays", "stays", "stays"], "ωB97M-V": ["stays", "stays", "stays"]}}, "log10_of_the_precursor's_uptake_on_Ru(0001)_over_that_on_TiO₂": {"without the inhibitor": {"r²SCAN+rVV10": [9.1, 8.3, 7.8], "rev-vdW-DF2": [9.9, 8.9, 8.8], "optB88-vdW": [6.9, 6.5, 6.3], "spread": [3.0, 2.4, 2.5]}}, "at_250_C": {"the inhibitor": "By r²SCAN+rVV10, on Ru(0001) the inhibitor stays, and on TiO₂ it stays. On Ru(0001) the layer may decompose far sooner than calculated, by a scission that wasn't searched. On Ru(0001) no rate is given for the layer's loss by H₂. The film's own surface is like Ru(0001), so in this model further doses of the inhibitor would fare on the film as they do there.", "without the inhibitor": "By r²SCAN+rVV10, on Ru(0001) the precursor binds by 4.2 eV and stays, and is assumed to be taken up at every collision, which is an upper limit, as any barrier on its way in is left out. On Ru(0001) its bound state already has a bond far longer than in the gas, and so is partly reacted. On TiO₂ the precursor is taken up by reacting (O–H* + Ru(tmm)(CO)₃ → O–Ru(CO)₃(tmm·H)*), at about 10^-4 s⁻¹. Its calculated uptake is at least tenfold faster on Ru(0001) by all 3 methods."}}, "run_times": {"about": "Measured hours of all the calculations that this pair draws on, most of which other records share. A card is a GPU.", "programs": ["dft", "dft", "PET-MAD-S 1.6.0", "dft-python", "simple-dftd3 1.7"], "r²SCAN+rVV10": {"core_hours": 2556.41, "card_hours": 0.02}, "rev-vdW-DF2": {"core_hours": 321.18}, "optB88-vdW": {"core_hours": 358.57}, "HSE06-D3(BJ)": {"core_hours": 71.04, "card_hours": 0.31}, "ωB97M-V": {"core_hours": 164.75, "card_hours": 0.46}, "searches, and other runs": {"core_hours": 1430.43, "card_hours": 0.4}}}